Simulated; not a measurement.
{"formula": "LaCeO2I2", "space_group": "P4mm", "property": "one free layer's structure and bands, and the energy to peel it off the crystal", "method": {"name": "r²SCAN+rVV10, with HSE06 for the gap that is marked so", "program": "dft", "known_error": "Layers with moments or a Hubbard U are all but untested against measurement, and in our tests of r²SCAN+rVV10 on others its exfoliation energies lay within the wide scatter of measurements for three crystals and 35% under the one measurement for a fourth, the gaps of 11 monolayers were on average a fifth narrower than tunnelling spectra give on a substrate (which itself narrows them), and the ionisation energies of three dichalcogenides were within 0.15 eV of the usual values on a substrate, so that with the narrow gaps their affinities came out 0.4 to 0.6 eV too large, while wide-gap BN's ionisation energy was 1.5 eV too small. Those tests were all without HSE06."}, "notes": ["The f electrons may fill other orbitals in each run in HSE06, which isn't checked, so those gaps are less sure.", "The layer is polar, so its ionisation energies and affinities are for its lower face and then its upper one, by the heights in its structure.", "The layer's values leave out spin–orbit coupling, which can narrow a gap by several tenths of an eV, and move its edges, where they have I states.", "The free layer keeps the order of spins that it has within the crystal, and no other was tried.", "The shortest contact between the crystal's layers is I–I.", "The layer was relaxed with about 14 Å of vacuum between its images, keeping its symmetry, and wasn't tested for distortions or unstable vibrations. Its cell is converged to about 0.3% by its stress, with any steps made between relaxations in fixed cells.", "The space group and the ground state are the bulk crystal's, as are the sizes of the errors in the later notes, though their warnings about the method hold for the layer too.", "The remaining notes are on the crystal's structure and ground state.", "r²SCAN leaves the 4f electron of trivalent Ce at the Fermi level, which can make an insulator a metal. A partly filled 4f shell has several states in r²SCAN, and a calculation can end in one that is up to 0.1 eV per atom above the lowest.", "Beside the open 4f shell of trivalent Ce, Eu or Yb, the gap in r²SCAN+rVV10 usually opens at the 4f levels, and was 4 to 8 times too narrow in our tests on five oxides.", "r²SCAN+rVV10 can choose the wrong magnetic order, or give one to a crystal that really has none."], "caution": "Some of these results are doubtful; see the notes after them.", "structure": {"free_layer": {"layer_group_in_its_standard_setting": "p4mm", "cell": {"a": 4.128, "b": 4.128, "gamma": 90.0}, "columns": ["element", "x", "y", "height_Å", "moment_within_its_sphere_μB"], "atoms": [["La", 0.0, 0.0, -1.17, 0.0], ["Ce", 0.5, 0.5, 1.182, 0.94], ["O", 0.0, 0.5, 0.022, -0.01], ["O", 0.5, 0.0, 0.022, -0.01], ["I", 0.5, 0.5, -3.065, 0.0], ["I", 0.0, 0.0, 3.065, 0.0]], "relaxed_in": "r²SCAN+rVV10"}, "bulk_crystal": {"cell": {"a": 4.131, "c": 9.124}, "sites": [["La", "1a", 0, 0, 0], ["Ce", "1b", 0.5, 0.5, 0.2581], ["O", "2c", 0.5, 0, 0.131], ["I", "1a", 0, 0, 0.461], ["I", "1b", 0.5, 0.5, 0.7951]], "relaxed_in": "r²SCAN+rVV10", "starting_structure": "a calculated one from the Open Quantum Materials Database"}}, "values": {"exfoliation_energy_meV_per_Å2": 19.7, "exfoliation_energy_meV_per_atom": 56, "layer_band_gap_eV": 0.75, "layer_gap_is_direct": null, "layer_least_direct_gap_within_one_spin_eV": 0.79, "layer_least_direct_gap_at": "X", "layer_band_gap_hse06_eV": 3.61, "layer_ionisation_energy_eV": [4.21, 4.44], "layer_electron_affinity_eV": [3.45, 3.69], "layer_step_in_vacuum_level_eV": 0.24, "layer_magnetic_order": "ferromagnetic", "layer_net_moment_μB_per_formula_unit": 1.0, "layer_thickness_between_outermost_nuclei_Å": 6.13, "layer_strain_when_freed_percent": {"least": -0.2, "greatest": 0.1}, "layer_spacing_in_the_crystal_Å": 9.12, "shortest_contact_between_layers_Å": 4.22}, "ground_state": {"method": "r²SCAN+rVV10", "program": "dft", "energy_above_hull_meV_per_atom": 1, "magnetic_order": "ferromagnetic", "kind_of_order_is_decided_in_this_method": false}, "notes_on_the_results": {"notes": ["The layer's gap comes out indirect, with its valence top at M and its conduction bottom at X, but by under 0.1 eV, too little for the method to settle.", "In HSE06, by the DFT code, at the same positions and without spin–orbit coupling or a dipole correction, the layer's gap is 3.61 eV. The crystal's gap in HSE06 is 3.51 eV.", "In the DFT code's r²SCAN+rVV10, with no dipole correction, the layer's gap is 0.56 eV with spin–orbit coupling and 0.60 eV without. These runs didn't find the layer's own gap again, even without the coupling. The run with the coupling was started with the spins along the layer's normal.", "A gap from a run that may have left the layer's own state isn't given as a value.", "The layer keeps about the crystal's gap, which suggests that its f electrons fill the same orbitals. If they don't, the exfoliation energy may be far off.", "The remaining notes are on the crystal's structure and ground state.", "The magnetic order is undecided, since the lowest states are too close to rank with confidence."]}, "run_times": {"this_property": ["r²SCAN+rVV10 single point, 3 runs (6 atoms, spin-polarised): from 66 s (64 k-points, cell with vacuum) to 3.0 min (256 k-points) on 4 vCPUs (Intel Xeon), summing to 6.5 min.", "r²SCAN+rVV10 single point (6 atoms, 256 k-points, spin-polarised): 29 s on 16 vCPUs (AMD EPYC).", "r²SCAN+rVV10 relaxation in a fixed cell, 4 runs (6 atoms, 64 k-points, spin-polarised, cell with vacuum): from 37 s to 75 s (both of those: 4 steps) on 16 vCPUs, summing to 3.2 min.", "r²SCAN+rVV10 single point with band energies, 4 runs (6 atoms, 64 k-points, spin-polarised, cell with vacuum): from 18 s (bands at 36 k-points) to 42 s (bands at 59 k-points) on 16 vCPUs, summing to 1.9 min.", "r²SCAN+rVV10 single point with band energies (6 atoms, 36 k-points, bands at 15 k-points, spin-polarised): 61 s on 4 vCPUs (Intel Xeon).", "HSE06 single point with band energies, 2 runs (6 atoms, spin-polarised): 99 s (75 k-points, bands at 1 k-point) and 2.1 min (25 k-points, bands at 7 k-points, cell with vacuum) on 16 vCPUs.", "r²SCAN+rVV10+SOC single point with band energies, 2 runs (6 atoms, 36 k-points): 48 s (bands at 15 k-points) and 4.4 min (with a search for the band edges over many further k-points) on 16 vCPUs.", "Together these used 4.4 vCPU-hours."]}}